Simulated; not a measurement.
{"formula": "Tl3ErSc2Se6", "space_group": "C2/m", "property": "refractive index and optical absorption", "method": {"name": "r²SCAN+rVV10 by independent particles, moved to HSE06's gap, without excitons, local fields, phonons or spin–orbit coupling", "program": "our DFT code", "known_error": "We have no test with 4f electrons held in the core, and in our tests on 54 other crystals with direct gaps over 1.2 eV, it missed the refractive index measured below the gap by 3% on average."}, "notes": ["If p, d or f levels of Tl form a band edge, spin–orbit coupling mixes them, which can brighten a weak or forbidden transition, though not one that parity forbids, and can shrink the spread between polarisations. The 4f electrons of Er are held in the core, so every transition from or to them is missing, and the real crystal can absorb light below these onsets.", "The onsets share the error of HSE06's gap. In our tests on six semiconductors with 4f electrons in the core, HSE06's gap was narrower than the measured one, mostly an edge of absorption, by 0.35 eV on average and by up to 0.6.", "Coordinates of k are in the reciprocal axes of the conventional cell.", "The remaining notes are on the crystal's structure and ground state.", "Er is calculated as trivalent, with its 4f electrons held in the core, so their moment and levels are left out. Its PAW file is pslibrary's, regenerated with an added f projector that was set by agreement with VASP.", "Without spin–orbit coupling, a narrow gap in r²SCAN+rVV10 of a compound of Sb, Te, Hg or Tl can be too wide as well as too narrow.", "The ground state's values with spin–orbit coupling are our DFT code's without it, plus the changes that VASP finds in r²SCAN, since our DFT code can't add it with our PAW files that hold 4f electrons in the core."], "caution": "Some of these results are doubtful; see the notes after them.", "structure": {"cell": {"a": 6.905, "b": 11.953, "c": 8.013, "beta": 106.68}, "sites": [["Tl", "2a", 0, 0, 0], ["Tl", "4g", 0, 0.3366, 0], ["Er", "2d", 0, 0.5, 0.5], ["Sc", "4h", 0, 0.1668, 0.5], ["Se", "4i", 0.2222, 0, 0.6966], ["Se", "8j", 0.2381, 0.3283, 0.6995]], "relaxed_in": "r²SCAN+rVV10", "starting_structure": "a calculated one from the Alexandria database"}, "values": {"refractive_index_at_long_wavelengths": 2.87, "electronic_permittivity": 8.25, "refractive_index_at_589_nm": 3.24, "refractive_index_at_589_nm_by_polarisation": {"along a": 3.15, "along b": 3.16, "perpendicular to the ab plane": 3.39}, "birefringence_at_long_wavelengths": 0.142, "birefringence_at_589_nm": 0.24, "abbe_number": null, "onset_of_direct_absorption_at_1_per_μm_eV": 2.35, "onset_above_band_gap_eV": 1.13, "onset_of_direct_absorption_at_10_per_μm_eV": 2.95, "direct_absorption_at_589_nm_per_μm": 0.26, "efficiency_of_an_ideal_solar_cell_0.5_μm_thick_by_direct_absorption_percent": 7.9}, "ground_state": {"method": "r²SCAN+rVV10", "program": "our DFT code", "energy_above_hull_meV_per_atom": 4, "magnetic_order_without_4f_moments": "none"}, "notes_on_the_results": {"notes": ["Every transition is moved up by 0.37 eV, which makes the least direct gap 1.79 eV, as in HSE06. The band gap in HSE06 is 1.22 eV, and without phonons nothing is absorbed between the two.", "The transition across r²SCAN+rVV10's least direct gap, at the zone-boundary point k = (0, 0, 0.5), is forbidden or nearly so: its Kane energy 2|p|²/m is under 0.01 eV. The first transition at that point whose mean Kane energy is 1 eV or more lies 1.23 eV higher.", "Direct absorption that is under 1 per μm, but can still matter in a thick piece, begins at the least direct gap of 1.79 eV.", "Some polarisation reaches 1 per μm at 2.18 eV, and at 2.63 eV all of them do, a spread of 0.45 eV. The first polarisation lies perpendicular to the ab plane and the last along a, 90° apart.", "Up to 9 eV, the mean ε₂, smoothed by 0.1 eV, has a peak of 16 at 4.5 eV.", "Light of 589 nm lies above the direct gap, so the index there is the real part of a complex one, which we haven't tested and which can change fast with the wavelength. The mean index rises by 0.3690 from 656 to 486 nm, for an Abbe number of 6.1, which doesn't count, since the crystal absorbs at or near those wavelengths.", "Sunlight (AM1.5G) offers 38.9 mA/cm² above the band gap of 1.22 eV, of which a film 500 nm thick on a mirror, with no reflection at its front, absorbs 9.6 by direct transitions. With only the radiative loss of a perfect absorber with that gap, a film's efficiency would be 7.9%. With so indirect a gap a real film also absorbs with a phonon's help, as silicon does, and could be far more efficient.", "Spin–orbit coupling, which is left out, narrows the least direct gap by an estimated 0.13 eV, and may move the onsets by as much."]}, "run_times": {"this_property": ["Our DFT code, HSE06 single point with band energies (12 atoms, 48 k-points, bands at 3 k-points): 3.9 min on 16 vCPUs (Intel Xeon).", "Our DFT code, r²SCAN+rVV10 single point with independent-particle optics (12 atoms, 63 k-points, 157 bands, k·p interpolation between the k-points): 62 s on 4 vCPUs (AMD EPYC).", "Our DFT code, r²SCAN+rVV10 single point with independent-particle optics (12 atoms, 63 k-points, 1 k-point for the optics, 34 empty bands): 25 s on 4 vCPUs (AMD EPYC).", "Together these used 69 vCPU-minutes."]}}